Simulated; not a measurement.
{"formula": "VPt3", "space_group": "I4/mmm", "property": "a calculation that gave no result", "of": "relaxed structure and ground state", "method": {"name": "r²SCAN-L", "program": "VASP 6.6.1", "in_general": "The crystal is relaxed with density functional theory in VASP, a plane-wave PAW code, using r²SCAN-L, a meta-GGA functional that takes the density's Laplacian in place of the orbitals' kinetic energy, with spin. DFT starts from a learned potential's guess (PET-MAD or PET-OMat) where that lies near the starting structure, and from the starting structure too where the guess goes far. A few collinear magnetic orders are tried wherever a moment survives, and the relaxation keeps the starting symmetry unless such an order lowers it. All this is at 0 K, for perfectly ordered crystals, without zero-point energy, spin–orbit coupling, a Hubbard U or long-range dispersion forces. VASP gives the energies, forces and stresses, and our own optimiser moves the atoms and the cell, with the stress corrected for the finite cutoff. With moments it converges badly in VASP at these settings. In our tests on 16 small magnets a tenth of its runs failed, and only four crystals had a result after four or more hours on 16 CPUs. Four elements that it doesn't take here converged in it to energies that seem too low by over 0.1 eV per atom, and a compound could do the same."}, "notes": ["Its times may leave out other runs that it had begun."], "structure": {"relaxed_in": null, "starting_structure": "a measured one from the Crystallography Open Database", "before_relaxation": {"space_group": "I4/mmm", "cell": {"a": 3.861, "c": 7.824}, "sites": [["V", "2a", 0, 0, 0], ["Pt", "2b", 0, 0, 0.5], ["Pt", "4d", 0, 0.5, 0.25]]}}, "notes_on_the_results": {"notes": ["The electrons did not reach self-consistency."]}, "run_times": {"this_calculation": ["The learned potential PET-OMat, first guess at the structure, which DFT may not use (4 atoms): 9 s on 4 vCPUs (Intel Xeon).", "VASP, r²SCAN-L single point, 7 runs (light settings): from 82 s (4 atoms, 75 k-points, spin-polarised) to 7.8 min (8 atoms, 196 k-points, spin-polarised) on 4 vCPUs, summing to 24 min.", "VASP, r²SCAN-L single point, 5 runs (spin-polarised): from 4.1 min (8 atoms, 256 k-points, light settings) to 40 min (8 atoms, 1,000 k-points) on 16 vCPUs, summing to 91 min.", "The learned potential PET-OMat, finite-difference Hessian to precondition DFT's relaxation, 3 runs (4 atoms): 8 to 13 s each on 4 vCPUs, summing to 33 s.", "VASP, r²SCAN-L relaxation, 2 runs (4 atoms, spin-polarised): 10 min (400 k-points, 3 steps) and 98 min (2,025 k-points, 4 steps) on 16 vCPUs.", "VASP, r²SCAN-L relaxation, with its SCF unconverged, 2 runs (4 atoms, 2,000 k-points, spin-polarised): 32 to 36 min each on 16 vCPUs.", "VASP, check of an input that wasn't run, unfinished, 2 runs: 2 s each on 16 vCPUs (AMD EPYC).", "VASP, r²SCAN-L single point, with its SCF unconverged (8 atoms, 1,000 k-points, spin-polarised): 2.0 h on 16 vCPUs (AMD EPYC).", "Together these used 105 vCPU-hours."]}}